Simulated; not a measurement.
{"formula": "LaCuO3", "space_group": "Pm-3m", "property": "phonon spectrum", "method": {"name": "harmonic phonons by finite displacements in r²SCAN", "program": "Our DFT code for the forces and phonopy 4.13 for the interpolation, with our own scripts for the force constants and sums", "known_error": "In our tests of r²SCAN, 11 of 136 crystals with a measured structure had an imaginary mode, and in 7 crystals whose lowest mode was at 20i to 73i cm⁻¹, VASP's lay within 9 cm⁻¹ of it."}, "notes": ["The force constants are from frozen waves at 5 distinct wavevectors, on a superlattice that is at least 10 Å across.", "The zone's boundary is listed only where a wave doubles the cell.", "The dispersion's lines are in the reciprocal axes of the conventional cell, and run from Γ up to the wave that doubles the primitive cell. A point with * is interpolated, which is least sure for the lowest branches, and can make a real mode imaginary. Without the LO–TO splitting, its longitudinal modes may be too low at ζ = 0, and any interpolated point is less sure.", "A negative frequency is an imaginary one.", "The remaining notes are on the crystal's structure and ground state.", "A real form can lie above another if it is made at high pressure or temperature. DFT can also misrank two forms, as r²SCAN puts rutile above anatase, and hcp Co above bcc.", "r²SCAN can choose the wrong magnetic order, or give one to a crystal that really has none."], "caution": "Some of these results are doubtful; see the notes after them.", "structure": {"cell": {"a": 3.841}, "sites": [["La", "1a", 0, 0, 0], ["Cu", "1b", 0.5, 0.5, 0.5], ["O", "3c", 0, 0.5, 0.5]], "relaxed_in": "r²SCAN", "starting_structure": "a measured one from the Crystallography Open Database"}, "values": {"has_imaginary_modes": true, "most_imaginary_frequency_cm-1": -163, "most_imaginary_at": "R", "highest_frequency_cm-1": 658, "optical_frequencies_at_gamma_cm-1": [115, 115, 115, 226, 226, 226, 322, 322, 322, 629, 629, 629], "frequencies_at_zone_boundary_cm-1": {"R": [-163, -163, -163, 114, 114, 114, 337, 337, 337, 365, 365, 365, 475, 475, 649], "M": [-104, 70, 121, 121, 238, 240, 240, 270, 270, 359, 359, 438, 472, 578, 611], "X": [75, 75, 164, 164, 183, 231, 231, 273, 279, 319, 319, 437, 524, 620, 620]}, "dispersion_cm-1": {"(ζ, 0, 0)": {"ζ = 0": [0, 0, 0, 115, 115, 115, 226, 226, 226, 322, 322, 322, 629, 629, 629], "ζ = 1/8*": [39, 39, 75, 119, 119, 143, 230, 230, 235, 321, 321, 341, 616, 628, 628], "ζ = 1/4*": [64, 64, 132, 132, 133, 199, 236, 236, 254, 319, 319, 383, 583, 625, 625], "ζ = 3/8*": [73, 73, 153, 153, 170, 235, 235, 251, 272, 319, 319, 422, 543, 621, 621], "ζ = 1/2": [75, 75, 164, 164, 183, 231, 231, 273, 279, 319, 319, 437, 524, 620, 620]}, "(ζ, ζ, 0)": {"ζ = 0": [0, 0, 0, 115, 115, 115, 226, 226, 226, 322, 322, 322, 629, 629, 629], "ζ = 1/8*": [52, 61, 93, 124, 125, 160, 220, 234, 255, 320, 324, 354, 603, 626, 628], "ζ = 1/4*": [72, 102, 129, 131, 160, 208, 223, 251, 305, 311, 332, 409, 544, 618, 621], "ζ = 3/8*": [-16, 72, 118, 130, 207, 228, 246, 265, 291, 342, 348, 434, 492, 594, 614], "ζ = 1/2": [-104, 70, 121, 121, 238, 240, 240, 270, 270, 359, 359, 438, 472, 578, 611]}, "(ζ, ζ, ζ)": {"ζ = 0": [0, 0, 0, 115, 115, 115, 226, 226, 226, 322, 322, 322, 629, 629, 629], "ζ = 1/8*": [67, 67, 103, 129, 129, 177, 204, 257, 257, 322, 322, 368, 602, 602, 640], "ζ = 1/4": [99, 99, 122, 123, 139, 139, 261, 289, 289, 334, 334, 425, 542, 542, 656], "ζ = 3/8*": [-119, -81, -81, 110, 110, 116, 314, 315, 315, 359, 359, 404, 492, 492, 655], "ζ = 1/2": [-163, -163, -163, 114, 114, 114, 337, 337, 337, 365, 365, 365, 475, 475, 649]}}, "density_of_states": {"bin_width_cm-1": 40, "percent_of_modes": [0, 6, 11, 11, 7, 6, 6, 12, 11, 2, 6, 1, 4, 3, 3, 6, 3], "percent_imaginary": 2.8}, "mean_frequency_cm-1": null, "zero_point_energy_meV_per_atom": null, "vibrational_entropy_J_per_K_mol_atoms": null, "isochoric_heat_capacity_J_per_K_mol_atoms": null}, "ground_state": {"method": "r²SCAN", "program": "our DFT code", "energy_above_hull_meV_per_atom": 18, "magnetic_order": "antiferromagnetic"}, "notes_on_the_results": {"notes": ["With so small a gap the electrons are smeared by 0.15 eV, as a metal's are, which can put some of them across it.", "The band gap in r²SCAN is too small for Born charges, so the LO–TO splitting is left out near Γ, and the top of each band of modes may be too low. So may the highest frequency, and any gap between the bands may be too wide or not be real.", "There are imaginary modes at 2 of the 5 wavevectors that were calculated. The lowest calculated mode is 163i cm⁻¹ at R. It has 100% of its kinetic energy on O. O moves furthest. So the crystal would distort at 0 K, unless zero-point motion prevents it. Heat can make such a structure stable, which harmonic phonons can't show.", "The sums over the modes don't count as values, since they need every mode to be real. With every imaginary mode, which is 2.8% of all, taken as a real one of the same size, the sums over the zone give a mean frequency of 293 cm⁻¹, a zero-point energy of 54.5 meV per atom, and at 298 K an entropy of 24.0 and a heat capacity of 20.6 J/(K·mol of atoms). The lowest gap in the spectrum runs from 438 to 472 cm⁻¹.", "The forces are those of its calculated antiferromagnetic order at 0 K.", "The remaining notes are on the crystal's structure and ground state.", "The crystal's relaxation began in space group P4/mmm with 5 atoms in the primitive cell, and ended within 0.03 Å of the higher symmetry of space group Pm-3m.", "The crystal lies 18 meV per atom above another structure of this formula, a measured one (COD 1551940) in space group R-3c.", "Without a U, the gap in r²SCAN of a compound with moments on an open d shell can be several times too narrow."]}, "run_times": {"this_property": ["Our DFT code, r²SCAN single point (10 atoms, 10×10×10 k-mesh, spin-polarised): 14 s on 4 vCPUs (AMD EPYC).", "Our DFT code, r²SCAN single point, 11 runs (spin-polarised): from 41 s (10 atoms, 10×10×10 k-mesh) to 1.8 min (20 atoms, 500 k-points) on 16 vCPUs (AMD EPYC), summing to 14 min.", "phonopy, phonon spectrum and thermal properties from given force constants (5 atoms): 2 s on 4 vCPUs (AMD EPYC).", "phonopy, phonon density of states from given force constants (5 atoms): 2 s on 4 vCPUs (AMD EPYC).", "phonopy, phonon dispersion from given force constants (5 atoms): 2 s on 4 vCPUs (AMD EPYC).", "Together these used 3.6 vCPU-hours."]}}